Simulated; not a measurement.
{"formula": "Sr3Cu4Zn4", "space_group": "Immm", "property": "electric field gradients and quadrupole couplings", "method": {"name": "r²SCAN", "program": "dft", "known_error": "In our tests on 74 crystals, 83 quadrupole couplings of various elements lay typically 10% from the measured ones, and within 25% four times in five, though small ones can be far off."}, "notes": ["The gradients are for atoms at rest. Vzz is the tensor's principal value of largest size. A coupling is the size of eQVzz/h, for the isotope's tabulated quadrupole moment Q (Stone, IAEA, INDC(NDS)-0833, 2021). A site's number counts its element's sites in the structure's order."], "caution": "Some of these results are doubtful; see the notes after them.", "structure": {"cell": {"a": 4.349, "b": 4.33, "c": 24.922}, "sites": [["Sr", "2a", 0, 0, 0], ["Sr", "4j", 0.5, 0, 0.3503], ["Cu", "4i", 0, 0, 0.4505], ["Cu", "4j", 0.5, 0, 0.2008], ["Zn", "4i", 0, 0, 0.2494], ["Zn", "4j", 0.5, 0, 0.1005]], "relaxed_in": "r²SCAN", "starting_structure": "a calculated one from the Alexandria database"}, "values": {"sites": {"Sr1": {"Vzz_1e21_V_per_m2": -3.58, "asymmetry": 0.26, "isotope": "87Sr", "quadrupole_coupling_size_MHz": 26.4, "highest_NQR_line_MHz": 4.37}, "Sr2": {"Vzz_1e21_V_per_m2": -1.53, "asymmetry": 0.8, "isotope": "87Sr", "quadrupole_coupling_size_MHz": 11.3, "highest_NQR_line_MHz": 1.78}, "Cu1": {"Vzz_1e21_V_per_m2": 3.95, "asymmetry": 0.07, "Vzz_axis": "along a", "isotope": "63Cu", "quadrupole_coupling_size_MHz": 21.0, "highest_NQR_line_MHz": 10.5}, "Cu2": {"Vzz_1e21_V_per_m2": -0.98, "asymmetry": 0.24, "Vzz_axis": "along c (towards a neighbouring Zn)", "isotope": "63Cu", "quadrupole_coupling_size_MHz": 5.21, "highest_NQR_line_MHz": 2.63}, "Zn1": {"Vzz_1e21_V_per_m2": 2.39, "asymmetry": 0.16, "isotope": "67Zn", "quadrupole_coupling_size_MHz": 7.06, "highest_NQR_line_MHz": 2.11}, "Zn2": {"Vzz_1e21_V_per_m2": 6.22, "asymmetry": 0.33, "isotope": "67Zn", "quadrupole_coupling_size_MHz": 18.3, "highest_NQR_line_MHz": 5.39}}}, "ground_state": {"method": "r²SCAN", "program": "dft", "energy_above_hull_meV_per_atom": 44, "magnetic_order": "none"}, "notes_on_the_results": {"notes": ["At Cu2, a coarser mesh of k-points changes the gradient by 11%.", "By Löwdin's projections, Cu1's d orbitals hold 9.81 electrons, and dxy + dx²−y² − (dxz + dyz)/2 − dz² is −0.01, with z along the axis of Vzz; Cu2's d orbitals hold 9.81 electrons, and dxy + dx²−y² − (dxz + dyz)/2 − dz² is −0.01, with z along the axis of Vzz. These counts move charge from anions to cations, so they compare only between sites with like neighbours, and to about 0.03 electron. A positive imbalance makes Vzz more positive, but uneven p orbitals, which aren't counted, often outweigh it.", "At Sr1, Sr2, Zn1 and Zn2, a coarser mesh of k-points may change the gradient by up to a quarter, or by 0.04 × 10²¹ V/m² where it is small.", "Where the asymmetry is near 1, Vzz's sign and axis say little."]}, "run_times": {"this_property": ["r²SCAN single point with electric field gradients (11 atoms, 880 k-points): 23 s on 16 vCPUs (AMD EPYC).", "r²SCAN single point with electric field gradients (11 atoms, 400 k-points): 45 s on 4 vCPUs (AMD EPYC).", "r²SCAN single point (11 atoms, 400 k-points): 62 s on 4 vCPUs (Intel Xeon).", "Together these used 13 vCPU-minutes."]}}